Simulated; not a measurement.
{"formula": "ErPt2Si2", "space_group": "P4/nmm", "property": "pair of antisites", "of": {"defect": "Pt and Si on each other's sites", "charge": 0}, "method": {"name": "r²SCAN supercell, relaxed in a fixed cell", "program": "our DFT code", "known_error": "It wasn't checked against measurement; in our tests larger cells changed it by up to 0.52 eV, and may change it by more where the two atoms aren't neighbours or leave their sites."}, "notes": ["Two nearby atoms of unlike elements, from among Er, Pt and Si, were exchanged in a supercell of 80 atoms that repeats every 11.7 Å, and all atoms were relaxed in the fixed cell.", "An element's sites are numbered in the order in which the structure lists them.", "The values leave out spin–orbit coupling.", "The remaining notes are on the crystal's structure and ground state.", "Er is calculated as trivalent, with its 4f electrons held in the core, so their moment and levels are left out. Its PAW file is pslibrary's, regenerated with an added f projector that was set by agreement with VASP.", "The ground state's values with spin–orbit coupling are our DFT code's without it, plus the changes that VASP finds in r²SCAN, since our DFT code can't add it with our PAW files that hold 4f electrons in the core."], "structure": {"origin_choice": 2, "cell": {"a": 4.136, "c": 9.886}, "sites": [["Er", "2c", 0.25, 0.25, 0.2516], ["Pt", "2a", 0.75, 0.25, 0], ["Pt", "2c", 0.25, 0.25, 0.6258], ["Si", "2b", 0.75, 0.25, 0.5], ["Si", "2c", 0.25, 0.25, 0.865]], "relaxed_in": "r²SCAN", "starting_structure": "a calculated one from the Materials Project"}, "values": {"energy_to_exchange_two_nearby_atoms_eV": 1.51}, "ground_state": {"method": "r²SCAN", "program": "our DFT code", "energy_above_hull_meV_per_atom": 0, "magnetic_order_without_4f_moments": "none"}, "notes_on_the_results": {"notes": ["The cheapest pair that stays exchanged is Pt2–Si1 (2.41 Å), whose exchange takes 1.51 eV.", "The mean distance to the atoms that were nearest to each site goes from 2.40 to 2.42 Å with Si on Pt2's site (4 Si and 1 Pt, which end at 2.25 to 2.58 Å) and from 2.41 to 2.63 Å with Pt on Si1's site (1 Si and 3 Pt, which end at 2.28 to 2.76 Å). The distances that shorten by 0.4 Å or more, to under 3.6 Å, are 2 Pt–Si from 2.92 to 2.46 Å.", "A learned potential (PET-OMat) gave DFT its first guesses, and found no other low minimum by pushing the atoms around this pair, leaving aside any in which it goes back. Also relaxed: Pt1–Si2 (2.46 Å), 0.37 eV higher; Pt1–Si1 (4.94 Å), 0.70 eV higher; Pt2–Si2 (2.36 Å), 0.88 eV higher; Er–Si1 (5.24 Å) from its first guess, 4.16 eV higher; Er–Si1 (5.24 Å) from a pushed guess, 4.41 eV higher. Part of that comparison is only on the relaxation's coarser k-points. Er–Si1 (3.21 Å) and Er–Pt2 (3.17 Å) don't count, since on relaxing one of the two atoms goes back to its own site. Further pairs were relaxed only with that potential, which puts Er–Pt1 (3.24 Å), Er–Si2 (3.14 Å) and Er–Pt2 (3.70 Å) higher, though it can misrank them."]}, "run_times": {"this_property": ["The learned potential PET-OMat, relaxations of a supercell with an antisite pair, 2 runs (80 atoms): 52 s (2 defect positions) and 84 s (8 defect positions) on 16 vCPUs (AMD EPYC).", "Our DFT code, r²SCAN relaxation in a fixed cell, 10 runs (80 atoms, 16 k-points): from 48 s (5 steps) to 3.9 min (12 steps) on 16 vCPUs (AMD EPYC), summing to 20 min.", "Our DFT code, r²SCAN single point, 18 runs (80 atoms): from 41 s (16 k-points, spin-polarised) to 9.3 min (5×5×5 k-mesh) on 16 vCPUs (AMD EPYC), summing to 40 min.", "Our DFT code, r²SCAN single point, 2 runs (10 atoms): 10 s (128 k-points) and 28 s (1,000 k-points) on 4 vCPUs (AMD EPYC).", "Together these used 17 vCPU-hours.", "Its runs, timed or not, include those on the perfect crystal."]}}